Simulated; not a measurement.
{"title": "A matched pair for the selective deposition of HfO₂: HfCp(NMe₂)₃, with Hacac as the inhibitor, on W(110) and on Si₃N₄", "precursor": "HfCp(NMe₂)₃ [(cyclopentadienyl)tris(dimethylamido)hafnium]", "inhibitor": "Hacac [acetylacetone (enol)]", "co-reactant": "H₂O [water]", "series": ["Selective deposition: each precursor, after Hacac [acetylacetone (enol)], on two surfaces. The first is bare W(110), and the second is amorphous Si₃N₄ with 4.3 NH₂ and 4.3 NH per nm²", "Selective deposition: HfCp(NMe₂)₃ [(cyclopentadienyl)tris(dimethylamido)hafnium], after each inhibitor, on two surfaces. The first is bare W(110), and the second is amorphous Si₃N₄ with 4.3 NH₂ and 4.3 NH per nm²"], "method": "Plane-wave PAW DFT, on periodic slabs. Learned potentials quenched any glass and proposed the poses and paths, and r²SCAN+rVV10 refined the lowest, so it gives the structures, bond lengths and charges. The other functionals' energies are single points on those structures, with hybrids only where the slab has a gap. A lower pose or path may exist, and only a few sorts of first reaction were searched. On a layer those were up to three sorts at what is left of the surface, and one attack on the inhibitor.", "known_errors": "Such calculations failed our test of whether they predict a measured selectivity. A kinetic rule, which we fixed beforehand, turned their energies into a call of growth on one surface, on the other, or with no selectivity. It was right for 22 of 50 published cases (44%), where always saying “no selectivity” is right for 25. Of the 25 selective cases it got 6 and had 3 backwards, and it called 9 of the other 25 selective. Where all the functionals agreed it was right for 19 of 38. On 24 further cases it got 11, as does that same guess. This tests the slabs, the energies and that rule together, and says nothing of any one energy's accuracy. The simpler comparisons of rates that are given here weren't tested themselves, and neither they nor the methods' agreement should be read as a forecast of whether or where a film grows. Each surface is one small, ideal patch, which is taken to stay as it is. A rate is that of the most reactive site that was found, however scarce, so a face with few such sites can seem as reactive as one with many. Steps, grain boundaries, dirt, later reactions, the precursor's decomposition in the gas and the growth of nuclei are left out, so a ratio of first steps' rates isn't a film's selectivity. This method's transition states missed our check against measurements: r²SCAN+rVV10 put 18 of 19, mostly of small molecules on silicon and metals, lower against the gas than experiments do, and was off by 0.38 eV on average (76% of their mean size, or 3.7 decades in a rate at 250 °C), and rev-vdW-DF2 by 0.30 eV (59%). A second check judged r²SCAN+rVV10's mean errors by pass marks that we fixed beforehand. Its measurements are mostly of small molecules, and its desorptions mostly of weakly bound ones, near 200 K. The 55 free-energy barriers to desorption from metals were 22% off, mostly too high, which passes, but is no better than guessing one value for all (rev-vdW-DF2 was 30% off, mostly too low, and misses). Without Au and Ag r²SCAN+rVV10's error is 32%, which would miss. The 31 on bare oxides and graphite were 18% off, which passes (rev-vdW-DF2 was 29% off, and misses). The 20 prefactors of desorption were 1.5 decades off, mostly too high, which only just passes, but is no better than guessing one value for all. The 16 free-energy barriers to a first reaction on metals were 26% off, mostly too low, which misses (rev-vdW-DF2 was 26% off, mostly too low, and misses). The 14 free-energy barriers to a layer's decomposition on metals were 51% off, mostly too high, which misses, and is no better than guessing one value for all (rev-vdW-DF2 was 50% off, and misses). The worst was four times too high, in a perfect layer that left its fragments no free site, and 3 more layers gave no value. The 10 chances that a precursor reacts at a collision were 4.2 decades off, too high in 8, which misses, and is no better than guessing one value for all (rev-vdW-DF2 was 4.0 decades off, too high in 8, and misses). About half of those references are our estimates from the dose that saturates a face, whereas the calculation is for its best site. The 12 chances that H₂ or CH₄ reacts at a collision with a metal were 1.6 decades off, too high in 12, which passes (rev-vdW-DF2 was 1.0 decades off, too high in 10, and passes). The 43 full layers' densities were 27% off, which misses. On metals the outcome was right for 42 of 43 molecules that react on heating, and 18 of 27 that leave whole, which misses. Another 5 of its slowest cases hadn't ended. No rate was checked for a precursor of Mo, Ru or Hf, on a native oxide, or for any precursor on a layer. The Si₃N₄ slab isn't in its lowest form. The values here count from the slab as it was prepared, unless they say otherwise.", "definitions": "Energies are electronic ones, in eV, with no zero-point term. A binding energy, a top and a reaction energy count from the surface and the molecule apart, and are negative where they lie lower. A reaction's top is its highest saddle, or what stands in for one, and its products may lie higher still. Its barrier is that top above the whole molecule's bound state, as it's given. No barrier was searched between that state and the gas or a path's start, so the desorption barrier is taken as the binding's size. A reaction's values are those of the site where its path was followed, and its product may lie lower at another. A table of the fastest reaction's rates takes each method's own fastest at each temperature. But on a layer each reaction's way in from the gas was followed too, and gives the top where it's the harder step. A layer's loss counts from the intact layer, with any co-reactant apart. It's that of one of the better-held molecules, so a weaker one may go sooner, and the last ones later. A method that has no value for it is given r²SCAN+rVV10's in the fates. Those and the uptakes are a freshly dosed layer's, before any co-reactant. A star marks what is bound to the surface, and ·H a molecule or ligand that has taken up a hydrogen.", "rates": {"about": "Rates are by transition-state theory, from each named method's energies on r²SCAN+rVV10's structures, with a value for each temperature. The spread is the range of the methods' logarithms. rev-vdW-DF2 and optB88-vdW are close kin, so their agreement shows little. Gases are ideal, with their translation, rigid rotation, symmetry number and spin. Calculated vibrations are r²SCAN+rVV10's harmonic ones, of the whole molecule and of the surface's light atoms that it engages. A small imaginary one counts as real, and any under 50 cm⁻¹ is raised to that. Estimated vibrations come from a rule of ours, which turns a gas's rigid motions into soft vibrations and is fitted to calculated ones, so their prefactors are only typical ones. On 919 calculated states, most of them outside that fit, it misses the free energy's thermal part by 12% on average (about 13-fold in a rate at 280 °C), and by far more with bulky ligands, so it's shifted to match a like calculated state where there is one. For a bulky precursor that is bonded or reacting on an insulator's layer, that shift instead comes from fits of ours to how tightly its structure is held, made on about 4,000 calculated states. With each face left out in turn, they miss those states' thermal part by 5% on average (about threefold in a rate at 250 °C). They're less sure in the most crowded states, and at a top that is no saddle. On a conductor's layer the same fits are used, and are less sure, since they were made on insulators. They're corrected there by half of their mean miss on the clean face, for that precursor or else for others. Every site is taken to cover 0.2 nm², to match the calculated one, to ignore its neighbours and to trap each molecule that strikes it while it's empty. Desorption follows from that by detailed balance. “At once” marks a constant over kT/h, about 10¹³ s⁻¹, where this theory fails and no spread is given. A reaction's rate is how fast an unreacted site is converted for good, if that were its only reaction. A product can fall back until its by-product leaves, or until a further step uses it up, which is assumed to take a second. Only the time that a site spends unreacted is counted, so a rate can exceed that step's. A layer's group that leaves as a molecule counts as lost only once it's in the gas. An H atom that splits off an arriving molecule on a metal is assumed not to return. The rate includes the wait for a molecule, so it can't exceed the collisions, and methods that all reach that limit may still differ on the barrier. Tunnelling, other conformers and a weakly bound molecule's free gliding are left out, so the spread isn't the whole error. These are single steps on an ideal face, and not rates of growth.", "celsius": [150, 250, 350], "pressures_Pa": {"precursor": 10, "inhibitor": 100, "co-reactant": 100}}, "surfaces": {"W(110)": {"is": "bare W(110)", "work_function_eV": {"r²SCAN+rVV10": 4.99}}, "Si₃N₄": {"is": "amorphous Si₃N₄ with 4.3 NH₂ and 4.3 NH per nm²", "note": "This is one patch of 1.2 nm² of one glass, whose sites differ from each other and from other patches'. Its top has tetrahedra that share an edge, which may be unusually reactive.", "slab's_band_edges_from_the_vacuum_eV": {"r²SCAN+rVV10": {"highest_filled": -4.53, "lowest_empty": -0.76}, "HSE06-D3(BJ)": {"highest_filled": -5.15, "lowest_empty": -0.75}}}}, "precursor_on_the_clean_surfaces": {"W(110)": {"cell": "1.13 nm², 64 atoms before the gas, 3×3 k-points and 510 eV", "doubts": ["Some of these results are doubtful; see the notes after them."], "whole_molecule": {"held_by": "3 bonds between its Hf and the face's W, 7 bonds between its C and the face's W and 2 bonds between its N and the face's W", "shortest_distances_Å": {"its Hf to the face's W": 2.91, "its C to the face's W": 2.22, "its N to the face's W": 2.3}, "its_most_stretched_bond": "Hf–C, by 90%", "bader_charge_of_the_bound_molecule_e": -1.34, "binding_energy_eV": {"r²SCAN+rVV10": -4.46, "rev-vdW-DF2": -3.85, "optB88-vdW": -3.6, "spread": "0.86 eV (19%)"}, "vibrations": "calculated", "desorption": {"log10_prefactor_per_second_at_250_C": 22.3, "log10_rate_constant_per_second": {"r²SCAN+rVV10": [-31.5, -21.2, -14.2], "rev-vdW-DF2": [-24.2, -15.3, -9.3], "optB88-vdW": [-21.2, -12.9, -7.2], "spread": [10.3, 8.3, 7.0]}}}, "fastest_reaction_by_r²SCAN+rVV10_at_250_C": {"equation": "HfCp(NMe₂)₃ → C₁₁H₂₂HfN₃* + H*, by C–H scission", "doubts": ["Its top is the highest structure on the lowest way through all that DFT's search calculated, and may be no true saddle.", "Some of these results are doubtful; see the notes after them."], "sort": "scission of one of its C–H bonds", "lengths_at_its_top_Å": {"C–H, parting": 1.48}, "bader_charge_of_the_gas's_atoms_at_its_end_e": -2.16, "barrier_eV": {"r²SCAN+rVV10": 0.51, "rev-vdW-DF2": 0.52, "optB88-vdW": 0.62, "spread": "0.11 eV (22%)"}, "vibrations": "calculated", "log10_prefactor_per_second_at_250_C": 12.9, "notes_on_the_results": {"doubts": ["An approximate top stands in for its transition state, so its rate is rough.", "On its path the molecule comes near its periodic image, so the values include that contact."]}}, "log10_rate_of_the_fastest_reaction_per_site_per_second": {"r²SCAN+rVV10": [4.1, 4.1, 4.0], "rev-vdW-DF2": [4.1, 4.1, 4.0], "optB88-vdW": [4.1, 4.1, 4.0], "spread": [0.0, 0.0, 0.0]}, "other_reactions": [{"equation": "HfCp(NMe₂)₃ → Hf(C₅H₅)(NMe₂)₂* + NMe₂*", "doubts": ["Some of these results are doubtful; see the notes after them."], "notes_on_the_results": {"doubts": ["On its path the molecule comes near its periodic image, so the values include that contact.", "Its reaction energy is that of a lower form of the product, to which no way was calculated."]}}, {"equation": "HfCp(NMe₂)₃ → Hf(NMe₂)₃* + C₅H₅*", "no_result": "DFT followed it, but its top, its product or its rate was unsound, so its values are left out. As calculated it wasn't clearly faster than those that are given, though it might be."}], "notes_on_the_results": {"doubts": ["The bound molecule comes within 2.2 Å of its periodic image, so its energy includes that contact.", "The bound molecule has a bond far longer than in the gas (Hf–C, by 90%), so it's only loosely called whole. Its binding, and the barriers that count from it, are those of a molecule that has already opened or partly come apart."]}}, "Si₃N₄": {"cell": "1.16 nm², 105 atoms before the gas, 1×1 k-points and 510 eV", "doubts": ["Some of these results are doubtful; see the notes after them."], "whole_molecule": {"held_by": "1 hydrogen bond between its N and the face's H", "shortest_distances_Å": {"its N to the face's H": 2.15}, "bader_charge_of_the_bound_molecule_e": 0.0, "binding_energy_eV": {"r²SCAN+rVV10": -1.09, "rev-vdW-DF2": -0.96, "optB88-vdW": -1.28, "HSE06-D3(BJ)": -1.22, "ωB97M-V": -1.21, "spread": "0.32 eV (29%)"}, "vibrations": "calculated", "desorption": {"log10_prefactor_per_second_at_250_C": 19.2, "log10_rate_constant_per_second": {"r²SCAN+rVV10": [7.5, 9.8, 11.3], "rev-vdW-DF2": [9.1, 11.1, 12.3], "optB88-vdW": [5.3, 8.0, 9.8], "HSE06-D3(BJ)": [6.1, 8.6, 10.3], "ωB97M-V": [6.1, 8.6, 10.3], "spread": [3.8, 3.1, 2.5]}}}, "fastest_reaction_by_r²SCAN+rVV10_at_250_C": {"equation": "N–H* + HfCp(NMe₂)₃ → N–Hf(C₅H₅)(NMe₂)₂* + HNMe₂", "sort": "exchange of its NMe₂ with the face's N–H", "lengths_at_its_top_Å": {"N–H, parting": 1.25, "H–N, forming": 1.35, "Hf–N, forming": 2.56}, "barrier_eV": {"r²SCAN+rVV10": 0.61, "rev-vdW-DF2": 0.66, "optB88-vdW": 0.67, "HSE06-D3(BJ)": 0.62, "ωB97M-V": 0.67, "spread": "0.06 eV (10%)"}, "reaction_energy_with_the_by_product_in_the_gas_eV": {"r²SCAN+rVV10": -0.83, "rev-vdW-DF2": -0.72, "optB88-vdW": -0.96, "HSE06-D3(BJ)": -1.06, "ωB97M-V": -1.0, "spread": "0.34 eV (41%)"}, "desorption_barrier_of_the_by_product_eV": {"r²SCAN+rVV10": 0.34, "rev-vdW-DF2": 0.2, "optB88-vdW": 0.33, "HSE06-D3(BJ)": 0.26, "ωB97M-V": 0.4, "spread": "0.20 eV (59%)"}, "vibrations": "calculated", "log10_prefactor_per_second_at_250_C": 11.1}, "log10_rate_of_the_fastest_reaction_per_site_per_second": {"r²SCAN+rVV10": [1.5, 0.4, -0.4], "rev-vdW-DF2": [-0.6, -1.3, -1.8], "optB88-vdW": [3.0, 1.6, 0.7], "HSE06-D3(BJ)": [2.8, 1.5, 0.6], "ωB97M-V": [2.2, 1.0, 0.2], "spread": [3.6, 2.9, 2.5]}, "other_reactions": [{"equation": "N–H* + HfCp(NMe₂)₃ → N–Hf(NMe₂)₃* + CpH", "doubts": ["Some of these results are doubtful; see the notes after them."], "r²SCAN+rVV10": {"reaction_energy_with_the_by_product_in_the_gas_eV": -0.12}, "notes_on_the_results": {"doubts": ["On its path the molecule comes near its periodic image, so the values include that contact."]}}, {"equation": "HfCp(NMe₂)₃ → HfC₁₁H₂₃N₃*, with new covalent bonds", "no_result": "DFT followed it, but its top, its product or its rate was unsound, so its values are left out. As calculated it wasn't clearly faster than those that are given, though it might be."}], "notes_on_the_results": {"doubts": ["The search for poses also met a reacted state at about -1.5 eV in r²SCAN+rVV10, below the bound molecule and every product on the surface that is given. No path to it is given, so the molecule may be held more firmly than these values and rates suggest."]}}}, "inhibitor_on_the_clean_surfaces": {"W(110)": {"cell": "1.13 nm², 64 atoms before the gas, 3×3 k-points and 540 eV", "whole_molecule": {"held_by": "2 bonds between its O and the face's W and 6 bonds between its C and the face's W", "shortest_distances_Å": {"its O to the face's W": 2.01, "its C to the face's W": 2.2}, "its_most_stretched_bond": "C–O, by 11%", "bader_charge_of_the_bound_molecule_e": -1.36, "binding_energy_eV": {"r²SCAN+rVV10": -3.12, "rev-vdW-DF2": -2.61, "optB88-vdW": -2.42, "spread": "0.70 eV (22%)"}, "vibrations": "calculated", "desorption": {"log10_prefactor_per_second_at_250_C": 20.7, "log10_rate_constant_per_second": {"r²SCAN+rVV10": [-16.9, -9.7, -4.8], "rev-vdW-DF2": [-10.7, -4.7, -0.6], "optB88-vdW": [-8.5, -2.9, 0.9], "spread": [8.4, 6.8, 5.7]}}}, "fastest_reaction_by_r²SCAN+rVV10_at_250_C": {"equation": "Hacac → C₅H₇O₂* + H*, by C–H scission", "doubts": ["Some of these results are doubtful; see the notes after them."], "sort": "scission of one of its C–H bonds", "lengths_at_its_top_Å": {"C–H, parting": 1.46}, "bader_charge_of_the_gas's_atoms_at_its_end_e": -1.91, "barrier_eV": {"r²SCAN+rVV10": 0.19, "rev-vdW-DF2": 0.18, "optB88-vdW": 0.21, "spread": "0.03 eV (16%)"}, "vibrations": "calculated", "log10_prefactor_per_second_at_250_C": 13.2, "notes_on_the_results": {"doubts": ["Its reaction energy is that of a lower form of the product, to which no way was calculated."]}}, "log10_rate_of_the_fastest_reaction_per_site_per_second": {"r²SCAN+rVV10": [5.4, 5.4, 5.3], "rev-vdW-DF2": [5.4, 5.4, 5.3], "optB88-vdW": [5.4, 5.4, 5.3], "spread": [0.0, 0.0, 0.0]}, "other_reactions": [{"equation": "Hacac → acac* + H*, by O–H scission"}]}, "Si₃N₄": {"cell": "1.16 nm², 105 atoms before the gas, 1×1 k-points and 540 eV", "whole_molecule": {"held_by": "2 hydrogen bonds between its O and the face's H", "shortest_distances_Å": {"its O to the face's H": 2.11}, "bader_charge_of_the_bound_molecule_e": 0.0, "binding_energy_eV": {"r²SCAN+rVV10": -0.72, "rev-vdW-DF2": -0.67, "optB88-vdW": -0.85, "HSE06-D3(BJ)": -0.76, "ωB97M-V": -0.76, "spread": "0.18 eV (25%)"}, "vibrations": "calculated", "desorption": {"log10_prefactor_per_second_at_250_C": 17.4, "log10_rate_constant_per_second": {"r²SCAN+rVV10": [10.2, 11.6, 12.5], "rev-vdW-DF2": [10.8, 12.0, 12.9], "optB88-vdW": [8.6, 10.3, 11.4], "HSE06-D3(BJ)": [9.7, 11.2, 12.2], "ωB97M-V": [9.6, 11.1, 12.1], "spread": [2.2, 1.7, 1.5]}}}, "fastest_reaction_by_r²SCAN+rVV10_at_250_C": {"equation": "NH₂* + Hacac → acac* + NH₃ (one of its paths)", "doubts": ["Its top is the highest structure on the lowest way through all that DFT's search calculated, and may be no true saddle.", "Some of these results are doubtful; see the notes after them."], "sort": "condensation of its O–H with the face's N–H group", "lengths_at_its_top_Å": {"O–H, parting": 1.83, "H–N, forming": 1.02, "Si–O, forming": 1.73}, "barrier_eV": {"r²SCAN+rVV10": 1.0, "rev-vdW-DF2": 1.08, "optB88-vdW": 1.03, "HSE06-D3(BJ)": 1.06, "ωB97M-V": 0.92, "spread": "0.16 eV (16%)"}, "reaction_energy_with_the_by_product_in_the_gas_eV": {"r²SCAN+rVV10": -0.43, "rev-vdW-DF2": -0.37, "optB88-vdW": -0.56, "HSE06-D3(BJ)": -0.5, "ωB97M-V": -0.58, "spread": "0.21 eV (49%)"}, "vibrations": "calculated", "log10_prefactor_per_second_at_250_C": 11.9, "notes_on_the_results": {"doubts": ["An approximate top stands in for its transition state, so its rate is rough."]}}, "log10_rate_of_the_fastest_reaction_per_site_per_second": {"r²SCAN+rVV10": [-5.2, -4.3, -3.7], "rev-vdW-DF2": [-6.7, -5.5, -4.7], "optB88-vdW": [-4.1, -3.4, -2.9], "HSE06-D3(BJ)": [-5.5, -4.5, -3.8], "ωB97M-V": [-3.7, -3.1, -2.6], "spread": [3.0, 2.4, 2.1]}, "other_reactions": [{"equation": "Hacac → acac* + H*, by O–H scission, opening one of the face's Si–N bonds", "notes_on_the_results": {"doubts": ["At 250 °C its product mostly falls back."]}}, {"equation": "NH₂* + Hacac → acac* + NH₃ (one of its paths)", "r²SCAN+rVV10": {"reaction_energy_with_the_by_product_in_the_gas_eV": -0.04, "the_same_with_the_product_settled_to_a_lower_form_which_the_rates_do_not_use_eV": -0.2}}]}}, "inhibitor_layers": {"W(110)": {"form": "a layer of C₅H₇O₂ from Hacac, held by C–W and O–W bonds (Hacac → C₅H₇O₂* + ½ H₂)", "molecules_in_the_cell": 4, "molecules_per_nm2": 2.7, "height_Å": 4.1, "bonds_to_the_face": {"C–W": {"for_each_molecule": 4.0, "mean_Å": 2.34}, "O–W": {"for_each_molecule": 4.5, "mean_Å": 2.16}}, "share_of_the_face_hidden_from_above": 0.91, "widest_opening_from_above_Å": 1.3, "widest_opening_with_one_missing_Å": 5.1, "energy_of_adding_the_first_eV": {"r²SCAN+rVV10": -3.42, "rev-vdW-DF2": -3.03, "optB88-vdW": -3.04, "spread": "0.39 eV (11%)"}, "loss_by_H₂O": {"equation": "C₅H₇O₂* + H₂O → Hacac + OH*", "doubts": ["Some of these results are doubtful; see the notes after them."], "top_eV": {"r²SCAN+rVV10": 0.13, "rev-vdW-DF2": 0.26, "optB88-vdW": 0.24, "spread": "0.13 eV (100%)"}, "note": "In r²SCAN+rVV10 its top is crossed far faster than this, and the rate is set by the escape of what leaves.", "reaction_energy_with_the_by_product_adsorbed_eV": {"r²SCAN+rVV10": 0.06, "rev-vdW-DF2": 0.15, "optB88-vdW": 0.13, "spread": "0.09 eV"}, "reaction_energy_with_the_by_product_in_the_gas_eV": {"r²SCAN+rVV10": 2.45, "rev-vdW-DF2": 2.14, "optB88-vdW": 2.11, "spread": "0.34 eV (14%)"}, "the_same_with_the_product_settled_to_a_lower_form_which_the_rates_do_not_use_eV": {"r²SCAN+rVV10": 1.88, "rev-vdW-DF2": 1.63, "optB88-vdW": 1.62, "spread": "0.26 eV (14%)"}, "vibrations": "calculated", "notes_on_the_results": {"doubts": ["The layer is crowded, in that its weakest molecule gains 0.5 eV less than a lone one in r²SCAN+rVV10. Any one molecule's loss can relieve that, so a fast loss may only thin the layer."]}}}, "Si₃N₄": {"form": "a layer of C₅H₇O₂ from Hacac, held by O–Si bonds, in place of some of the face's NH₂ (Hacac + NH₂* → C₅H₇O₂* + NH₃)", "molecules_in_the_cell": 4, "molecules_per_nm2": 3.4, "height_Å": 4.0, "bonds_to_the_face": {"O–Si": {"for_each_molecule": 1.0, "mean_Å": 1.68}}, "hydrogen_bonds": {"the face's N–H to its O": {"for_each_molecule": 1.0, "mean_Å": 2.02}}, "share_of_the_face_hidden_from_above": 0.93, "widest_opening_from_above_Å": 1.2, "widest_opening_with_one_missing_Å": 3.9, "face's_protons_left_in_the_cell": {"N–H": 7}, "energy_of_adding_the_first_eV": {"r²SCAN+rVV10": -0.43, "rev-vdW-DF2": -0.37, "optB88-vdW": -0.56, "HSE06-D3(BJ)": -0.5, "ωB97M-V": -0.58, "spread": "0.21 eV (49%)"}, "notes_on_the_results": {"doubts": ["By r²SCAN+rVV10 this form wouldn't be taken up in 100 s at 100 Pa and then stay for a second, between 100 and 300 °C, so the layer may not form."]}}}, "precursor_on_a_full_layer": {"W(110)": {"cell": "1.48 nm², with 140 atoms in the slab and its layer, 2×2 k-points and a cutoff of 540 eV", "not_searched": ["The clean face's reaction HfCp(NMe₂)₃ → Hf(NMe₂)₃* + C₅H₅* wasn't searched here."], "whole_molecule": {"held_by": "no bond or hydrogen bond, going by distances", "shortest_distances_Å": {"its Hf to an inhibitor's H": 3.14}, "height_of_its_Hf_above_the_undisturbed_layer's_highest_heavy_atom_Å": 3.6, "bader_charge_of_the_bound_molecule_e": 0.01, "binding_energy_eV": {"r²SCAN+rVV10": -0.81, "rev-vdW-DF2": -0.69, "optB88-vdW": -0.97, "spread": "0.28 eV (35%)"}, "vibrations": "estimated", "desorption": {"log10_prefactor_per_second_at_250_C": 19.1, "log10_rate_constant_per_second": {"r²SCAN+rVV10": [10.7, 12.4, "at once"], "rev-vdW-DF2": [12.3, "at once", "at once"], "optB88-vdW": [8.9, 10.8, 12.2], "spread": [3.4, null, null]}}}, "fastest_reaction_by_r²SCAN+rVV10_at_250_C": {"equation": "HfCp(NMe₂)₃ → C₁₁H₂₂HfN₃* + H*, by C–H scission", "doubts": ["Some of these results are doubtful; see the notes after them."], "sort": "scission of one of its C–H bonds", "lengths_at_its_top_Å": {"C–H, parting": 1.93}, "barrier_eV": {"r²SCAN+rVV10": 2.49, "rev-vdW-DF2": 2.41, "optB88-vdW": 2.41, "spread": "0.08 eV (3%)"}, "top_eV": {"r²SCAN+rVV10": 1.67, "rev-vdW-DF2": 1.72, "optB88-vdW": 1.44, "spread": "0.28 eV (17%)"}, "reaction_energy_eV": {"r²SCAN+rVV10": 0.38, "rev-vdW-DF2": 0.52, "optB88-vdW": 0.3, "spread": "0.22 eV (58%)"}, "vibrations": "estimated", "log10_prefactor_per_second_at_250_C": 11.6, "notes_on_the_results": {"doubts": ["Its product has a HfC₁₁H₂₂N₃ with no bond to the face or the layer. Whether that would stay wasn't calculated."]}}, "log10_rate_of_the_fastest_reaction_per_site_per_second": {"r²SCAN+rVV10": [-22.1, -18.6, -16.1], "rev-vdW-DF2": [-22.7, -19.0, -16.5], "optB88-vdW": [-19.3, -16.3, -14.3], "spread": [3.4, 2.7, 2.2]}}, "Si₃N₄": "It isn't given here, since this layer isn't shown to stay at any of these temperatures, by any of the methods."}, "precursor_on_a_layer_with_one_molecule_missing": {"W(110)": {"cell": "1.48 nm², with 126 atoms in the slab and its layer, 2×2 k-points and a cutoff of 540 eV", "not_searched": ["No further reaction was searched, since in the learned potential the precursor reacts freely with the face itself."], "whole_molecule": {"held_by": "bonding of its C to the face's W", "shortest_distances_Å": {"its C to the face's W": 2.15}, "height_of_its_Hf_above_the_undisturbed_layer's_highest_heavy_atom_Å": 1.0, "bader_charge_of_the_bound_molecule_e": -1.14, "binding_energy_eV": {"r²SCAN+rVV10": -2.21, "rev-vdW-DF2": -1.84, "optB88-vdW": -1.87, "spread": "0.37 eV (17%)"}, "vibrations": "estimated", "desorption": {"log10_prefactor_per_second_at_250_C": 21.2, "log10_rate_constant_per_second": {"r²SCAN+rVV10": [-5.7, -0.5, 2.9], "rev-vdW-DF2": [-1.3, 3.0, 5.9], "optB88-vdW": [-1.6, 2.8, 5.7], "spread": [4.4, 3.5, 3.0]}}}, "fastest_reaction_by_r²SCAN+rVV10_at_250_C": {"equation": "HfCp(NMe₂)₃ → C₁₁H₂₂HfN₃* + H*, by C–H scission", "doubts": ["Some of these results are doubtful; see the notes after them."], "sort": "scission of one of its C–H bonds", "lengths_at_its_top_Å": {"C–H, parting": 1.46}, "barrier_eV": {"r²SCAN+rVV10": 1.19, "rev-vdW-DF2": 1.11, "optB88-vdW": 1.2, "spread": "0.09 eV (8%)"}, "top_eV": {"r²SCAN+rVV10": -1.02, "rev-vdW-DF2": -0.73, "optB88-vdW": -0.67, "spread": "0.35 eV (34%)"}, "reaction_energy_eV": {"r²SCAN+rVV10": -2.13, "rev-vdW-DF2": -1.73, "optB88-vdW": -1.69, "spread": "0.44 eV (21%)"}, "vibrations": "estimated", "log10_prefactor_per_second_at_250_C": 13.2, "notes_on_the_results": {"doubts": ["By r²SCAN+rVV10 at 250 °C its H could return within a second, so its rate holds only if that H is carried off."]}}, "log10_rate_of_the_fastest_reaction_per_site_per_second": {"r²SCAN+rVV10": [-0.4, 2.1, 3.7], "rev-vdW-DF2": [0.5, 2.9, 2.7], "optB88-vdW": [-0.5, 2.1, 2.2], "spread": [1.0, 0.8, 1.5]}}, "Si₃N₄": "It isn't given here, since this layer isn't shown to stay at any of these temperatures, by any of the methods."}, "comparison": {"about": "These are calculated steps on ideal slabs, and no forecast of whether or where a film grows, even where the methods agree. A rule that we built on such steps called 22 of 50 published cases of selective deposition rightly (44%), where always saying “no selectivity” gets 25. What follows comes from the same states as the rates above. The precursor's uptake is how often an empty site gains it for at least a second. Where the bound molecule stays that long, every collision is assumed to count, less any that a calculated saddle before that state turns back. Otherwise it's the collisions times the chance of its likeliest reaction that leaves its central atom there. It has a range where a product can fall back or carry that atom off, or where the whole molecule, if it ignored its neighbours, would fill most sites but leaves within a second, as the further step that uses that state up takes a second or no time. Where r²SCAN+rVV10 has a by-product leave within that second, its calculated exit is the further step, and gives no range. By our own criterion the inhibitor stays where a lone molecule takes the layer's form within 100 s at 100 Pa, and then can't return to the gas within a second. A form that loses an H to a metal, or an acidic one to a bare metallic nitride's N or a metal's adsorbed O (whose hop to the metal is assumed), stays instead unless it's over 0.2 eV uphill in free energy, with that H adsorbed or gone as H₂ at 0.1 Pa, and always where we lack the H's energy. The layer is then taken to be complete, unless heat removes one of its molecules, or takes one over the top of a scission on a metal (other than a β hydrogen's), within a second, which may only thin it, and the precursor then has no rate. Nor has it where a form that wouldn't last crosses such a top, or loses one of two fragments other than H, sooner than it returns to the gas. Otherwise, where no form stays the surface is taken to be clean, though a few molecules may still break there, and where only another form does, whose layer wasn't calculated, the precursor has no rate. A layer is full by our own cut-off on what a further molecule gains, and a missing molecule's site is as it was before the inhibitor came. Further bonds, cross-links and reactions of a molecule's leftover ligands are left out, and only a few sorts of loss were searched. A form that has given off a by-product is assumed not to return, though on a hydroxylated oxide it might, by taking a neighbouring OH's proton.", "the_inhibitor's_fate": {"W(110)": {"note": "These leave out its decomposition, which has no calculated rate.", "r²SCAN+rVV10": ["stays unless it decomposes", "stays unless it decomposes", "stays unless it decomposes"], "rev-vdW-DF2": ["stays unless it decomposes", "stays unless it decomposes", "stays unless it decomposes"], "optB88-vdW": ["stays unless it decomposes", "stays unless it decomposes", "stays unless it decomposes"]}, "Si₃N₄": {"r²SCAN+rVV10": ["reacts too slowly to stay", "reacts too slowly to stay", "reacts too slowly to stay"], "rev-vdW-DF2": ["reacts too slowly to stay", "reacts too slowly to stay", "reacts too slowly to stay"], "optB88-vdW": ["reacts too slowly to stay", "reacts too slowly to stay", "reacts too slowly to stay"], "HSE06-D3(BJ)": ["reacts too slowly to stay", "reacts too slowly to stay", "reacts too slowly to stay"], "ωB97M-V": ["reacts too slowly to stay", "reacts too slowly to stay", "reacts too slowly to stay"]}}, "log10_of_the_precursor's_uptake_on_W(110)_over_that_on_Si₃N₄": {"without the inhibitor": {"r²SCAN+rVV10": [2.6, 3.7, 4.4], "rev-vdW-DF2": [4.7, 5.4, 5.8], "optB88-vdW": [1.1, 2.4, 3.3], "spread": [3.6, 3.0, 2.5]}}, "at_250_C": {"the inhibitor": "By r²SCAN+rVV10, on W(110) the inhibitor stays unless it decomposes, and on Si₃N₄ it reacts too slowly to stay. On W(110) the layer's form comes from scission of its O–H bond, but a lone molecule mostly reacts by scission of one of its C–H bonds, from which no way to that form was calculated. On W(110) no rate is given for the layer's loss by heat. On Si₃N₄ the inhibitor would react in about 10^4.3 s, so a longer dose or a slightly lower barrier would leave some of it. On Si₃N₄ the inhibitor's own barrier is rough, as its top is no saddle.", "without the inhibitor": "By r²SCAN+rVV10, on W(110) the precursor binds by 4.5 eV and stays, and is assumed to be taken up at every collision, which is an upper limit, as any barrier on its way in is left out. On W(110) its bound state already has a bond far longer than in the gas, and so is partly reacted. On Si₃N₄ the precursor is taken up by reacting (N–H* + HfCp(NMe₂)₃ → N–Hf(C₅H₅)(NMe₂)₂* + HNMe₂), at about 10^0 s⁻¹. On Si₃N₄ a reaction whose path wasn't found could be faster. Its calculated uptake is at least tenfold faster on W(110) by all 3 methods. It's over 1 s⁻¹ on both by r²SCAN+rVV10 and optB88-vdW."}}, "run_times": {"about": "Measured hours of all the calculations that this pair draws on, most of which other records share. A card is a GPU.", "programs": ["dft", "dft", "PET-MAD-S 1.6.0", "simple-dftd3 1.7"], "r²SCAN+rVV10": {"core_hours": 1332.97, "card_hours": 0.26}, "rev-vdW-DF2": {"core_hours": 131.05}, "optB88-vdW": {"core_hours": 137.12}, "HSE06-D3(BJ)": {"core_hours": 2.22, "card_hours": 0.16}, "ωB97M-V": {"core_hours": 5.05, "card_hours": 0.27}, "searches, and other runs": {"core_hours": 533.95, "card_hours": 0.26}}}